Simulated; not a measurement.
{"formula": "Rb3YPu2Te6", "space_group": "C2/m", "property": "refractive index and optical absorption", "method": {"name": "r²SCAN+rVV10 by independent particles, moved to HSE06's gap, without excitons, local fields, phonons or spin–orbit coupling", "program": "dft", "known_error": "We have no test on magnets, and in our tests on 54 other crystals with direct gaps over 1.2 eV, it missed the refractive index measured below the gap by 3% on average."}, "notes": ["Spin–orbit coupling, which is left out, splits a partly filled f shell, and may change the gap and this spectrum markedly.", "The onsets share the error of HSE06's gap. We have no test on such magnets, and in our tests on four magnetic dioxides of actinides HSE06 missed the measured gap by 0.3 eV on average.", "The remaining notes are on the crystal's structure and ground state.", "A partly filled 5f shell has several states in r²SCAN, and a calculation can end in one that is up to 0.1 eV per atom above the lowest, with another gap and another ranking of the magnetic orders.", "With moments on an open 5f shell, the gap in r²SCAN+rVV10 was typically one to two thirds of HSE06's in our tests, both without spin–orbit coupling, which may narrow them.", "r²SCAN+rVV10 can choose the wrong magnetic order, or give one to a crystal that really has none."], "caution": "Some of these results are doubtful; see the notes after them.", "structure": {"cell": {"a": 7.919, "b": 13.733, "c": 8.79, "beta": 107.45}, "sites": [["Rb", "2a", 0, 0, 0], ["Rb", "4g", 0, 0.3317, 0], ["Y", "2d", 0, 0.5, 0.5], ["Pu", "4h", 0, 0.1664, 0.5], ["Te", "4i", 0.2402, 0, 0.704], ["Te", "8j", 0.2319, 0.3359, 0.7029]], "relaxed_in": "r²SCAN+rVV10", "starting_structure": "a calculated one from the Alexandria database"}, "values": {"refractive_index_at_long_wavelengths": 2.35, "electronic_permittivity": 5.53, "refractive_index_at_589_nm": 2.57, "refractive_index_at_589_nm_by_polarisation": {"nearly perpendicular to the ab plane": 2.35, "at 37° from b": 2.64, "at 36° from a": 2.7}, "birefringence_at_long_wavelengths": 0.194, "birefringence_at_589_nm": 0.347, "abbe_number": null, "onset_of_direct_absorption_at_1_per_μm_eV": 2.28, "onset_above_band_gap_eV": 0.32, "onset_of_direct_absorption_at_10_per_μm_eV": 3.12, "direct_absorption_at_589_nm_per_μm": 0.081, "efficiency_of_an_ideal_solar_cell_0.5_μm_thick_by_direct_absorption_percent": 14.3}, "ground_state": {"method": "r²SCAN+rVV10", "program": "dft", "energy_above_hull_meV_per_atom": 0, "magnetic_order": "antiferromagnetic", "kind_of_order_is_decided_in_this_method": false}, "notes_on_the_results": {"notes": ["Every transition is moved up by 1.27 eV, which makes the least direct gap 1.97 eV, as in HSE06. That is also its band gap, to within 0.02 eV.", "The transition across r²SCAN+rVV10's least direct gap is forbidden or nearly so: its Kane energy 2|p|²/m is under 0.01 eV. The first transition at that point whose mean Kane energy is 1 eV or more lies 1.79 eV higher.", "Direct absorption that is under 1 per μm, but can still matter in a thick piece, begins at the least direct gap of 1.97 eV.", "Some polarisation reaches 1 per μm at 2.20 eV, and at 2.99 eV all of them do, a spread of 0.79 eV. The first polarisation lies at 16° from b and the last nearly perpendicular to the ab plane, 82° apart.", "Up to 9 eV, the mean ε₂, smoothed by 0.1 eV, has a peak of 7.5 at 7.4 eV.", "Light of 589 nm lies above the direct gap, so the index there is the real part of a complex one, which we haven't tested and which can change fast with the wavelength. The mean index rises by 0.1345 from 656 to 486 nm, for an Abbe number of 11.7, which doesn't count, since the crystal absorbs at or near those wavelengths.", "Sunlight (AM1.5G) offers 15.4 mA/cm² above the band gap of 1.96 eV, of which a film 500 nm thick on a mirror, with no reflection at its front, absorbs 9.4. With only the radiative loss of a perfect absorber with that gap, a film's efficiency would be 14.3%. That is as uncertain as the absorption near the edge.", "The shift exceeds the gap that it corrects, so the strength of the absorption near the edge is uncertain. Where that absorption is strong, the index is uncertain too, even at long wavelengths. In a magnet one shift for all transitions is crude, and those within an ion's own shell, which colour many such crystals, are missing. Its magnetic order, with its orbitals, has less symmetry than the given structure, and so adds to any difference between polarisations. Domains, or warmth, would average that part out. With Pu, spin–orbit coupling could lower the edge by anything from almost nothing to about 1.2 eV, and no value from this spectrum is corrected for that. If p, d or f levels of Pu and Te form a band edge, spin–orbit coupling mixes them, which can brighten a weak or forbidden transition, though not one that parity forbids, and can shrink the spread between polarisations. r²SCAN+rVV10 misplaces the f levels of Pu, so the transitions from or to them are unreliable.", "The remaining notes are on the crystal's structure and ground state.", "The ground state's moments on plutonium are the spins alone, without the orbital moments that spin–orbit coupling brings. The real moments on plutonium, and their order, may be quite different, or they may vanish.", "In its magnetic order, a distortion strains the crystal by up to 0.5%, which is averaged out in the structure that is given.", "The ground state's band edges weren't searched for again with spin–orbit coupling, so its gap with that may be too wide."]}, "run_times": {"this_property": ["HSE06 single point with band energies, 2 runs (24 atoms, 8 k-points, bands at 4 k-points, spin-polarised): 76 min to 2.8 h each on 32 vCPUs (Intel Xeon).", "PBEsol+U single point, 2 runs (24 atoms, 4 k-points, spin-polarised): 23 s to 11 min each on 4 vCPUs (Intel Xeon).", "PBEsol+U search for the lowest filling of the orbitals (24 atoms, 4 k-points, spin-polarised, light settings): 8.7 min on 4 vCPUs (Intel Xeon).", "r²SCAN+rVV10 single point with independent-particle optics, with its SCF unconverged, 4 runs (24 atoms, 72 k-points, spin-polarised): from 12 min to 34 min (both of those: 1 k-point for the optics, 100 empty bands) on 16 vCPUs (Intel Xeon), summing to 91 min.", "r²SCAN+rVV10 single point with independent-particle optics, 2 runs (24 atoms, 72 k-points, spin-polarised): 38 min (1 k-point for the optics, 100 empty bands) and 2.3 h (211 empty bands, k·p interpolation between the k-points) on 32 vCPUs (Intel Xeon).", "Together these used 250 vCPU-hours."]}}